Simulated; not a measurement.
{"formula": "Ti6CN5", "space_group": "C2/m", "property": "electron–phonon coupling and superconductivity", "method": {"name": "Harmonic phonons and their coupling to the electrons by linear response in r²SCAN, without spin–orbit coupling, and then the isotropic Eliashberg equations, with an assumed μ* of 0.13, the conventional value (arXiv:cond-mat/9604124), which we take at the phonons' root mean square energy", "program": "dft", "known_error": "In our tests on 39 superconductors it gave 0.3 to 5.5 times the measured transition temperature, and typically 1.3 times, on 20 its λ was typically 1.5 times the value inferred from experiment, and a few metals that hardly superconduct, or don't, got transitions of up to 12 K."}, "notes": ["The mesh of phonons stands for a supercell 12 Å wide. The electrons' smearing of 0.4 eV, with which the phonons were calculated, can hide a weak charge-density wave. For the sums over the Fermi surface, the phonons and their coupling were interpolated onto a much denser mesh.", "With an eighth of the points on the mesh for the Fermi surface, λ comes out within 1%, and the transition within 0.1 K. The full mesh's density of states is within 3% of the converged one. The phonons' own mesh wasn't refined. At q = (0, 1, 0), q = (0, 1, 0.5), q = (0.5, 0.5, 0) and q = (0.5, 0.5, −0.5) in the reciprocal axes of the cell that is given, where a distortion would double the primitive cell, the phonons are merely interpolated, so an instability there could be missed.", "Our own script gets the gap at 0 K, which is Δ and not 2Δ, from the isotropic transition by Mitrović's fit, the coherence length from that gap, and the penetration depth from λ and the plasma energy, as means over directions for a crystal without defects."], "values": {"electron_phonon_coupling_lambda": 0.52, "lambda_by_the_element_that_moves": {"Ti": 0.36, "C": 0.02, "N": 0.13}, "three_lowest_branches_share_of_lambda_percent": 15, "most_strongly_coupled_share_of_the_zone_that_gives_half_of_lambda_percent": 43, "superconducting_temperature_K": 3.4, "superconducting_temperature_at_other_mu_star_K": {"0.10": 5.6, "0.16": 1.8}, "superconducting_temperature_anisotropic_K": 3.6, "superconducting_temperature_by_mcmillans_formula_K": 3.8, "superconducting_temperature_by_allen_and_dynes_formula_K": 3.9, "superconducting_gap_meV": 0.52, "gap_spread_percent": 57, "london_penetration_depth_nm": 45, "coherence_length_nm": 150, "sommerfeld_coefficient_with_phonon_enhancement_mJ_per_K2_per_mol_of_formula_units": 15, "states_of_both_spins_at_fermi_level_per_eV_per_atom": 0.34, "plasma_energy_eV": 5.4, "root_mean_square_fermi_speed_1e6_m_per_s": 0.56, "coupling_weighted_logarithmic_mean_phonon_energy_meV": 38, "coupling_weighted_root_mean_square_phonon_energy_meV": 46, "lambda_times_mean_square_phonon_energy_meV2": 1100, "phonon_energy_below_which_half_of_lambda_lies_meV": 36, "highest_phonon_energy_meV": 86}, "structure": {"cell": {"a": 5.203, "b": 9.013, "c": 5.206, "beta": 109.52}, "sites": [["Ti", "4i", 0.2461, 0, 0.7578], ["Ti", "8j", 0.2459, 0.1641, 0.2498], ["C", "2a", 0, 0, 0], ["N", "2d", 0, 0.5, 0.5], ["N", "4g", 0, 0.3331, 0], ["N", "4h", 0, 0.1661, 0.5]], "relaxed_in": "r²SCAN", "starting_structure": "a calculated one from the Alexandria database"}, "ground_state": {"method": "r²SCAN", "program": "dft", "energy_above_hull_meV_per_atom": 0, "magnetic_order": "none"}, "notes_on_the_results": {"notes": ["The anisotropic transition temperature is from equations that let the gap vary over the Fermi surface, and follow the density of states away from the Fermi level. At a quarter of that temperature, the middle 90% of the states at the Fermi level have gaps of 0.38 to 0.67 meV, a spread of 57% of their mean."]}, "run_times": {"this_property": ["r²SCAN single point, 2 runs (12 atoms): 7 s (100 k-points) and 25 s (900 k-points) on 4 vCPUs (Intel Xeon).", "r²SCAN relaxation (12 atoms, 288 k-points, 5 steps): 3 s on one H100 GPU.", "r²SCAN relaxation (12 atoms, 900 k-points, 5 steps): 11 s on 16 vCPUs (AMD EPYC).", "r²SCAN DFPT electron–phonon coupling with its ground state, Boltzmann resistivity and Eliashberg equations (12 atoms, 486 k-points, 18-point q-mesh, 9,216-point fine k- and q-mesh): 98 min on 60 vCPUs (Intel Xeon).", "Together these used 98 vCPU-hours and 3 s of an H100."]}}